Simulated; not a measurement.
{"formula": "MnPdRhS4", "space_group": "Imma", "property": "magnetic moments under pressure", "method": {"name": "r²SCAN, from cells of slightly less and more volume with the shape and atoms relaxed, at 0 K", "program": "dft", "known_error": "In our tests of r²SCAN on three strongly magnetic metals, the net moment's fall with pressure was within 12% of the measured one in two of them, but three times too small in YFe₂, and in 29 crystals whose d ln m/d ln V was 1 or more, another meta-GGA found no magnetic order in half, and typically differed by a factor of two in the rest."}, "notes": ["The remaining notes are on the crystal's structure and ground state.", "Without a U, r²SCAN can turn an insulating sulfide or selenide with moments into a metal, as r²SCAN did GaV₄S₈ in our tests, though most such metals had no gap in HSE06 either.", "r²SCAN can give a metal moments that are too large, or that the real one lacks, and can choose the wrong order."], "structure": {"cell": {"a": 6.969, "b": 7.105, "c": 9.853}, "sites": [["Mn", "4c", 0.25, 0.25, 0.25], ["Pd", "4e", 0, 0.25, 0.6252], ["Rh", "4a", 0, 0, 0], ["S", "8h", 0, 0.0223, 0.2412], ["S", "8i", 0.2252, 0.25, 0.0101]], "relaxed_in": "r²SCAN", "starting_structure": "a calculated one from the Alexandria database"}, "values": {"log_moment_slope_with_log_volume": 1.61, "hydrostatic_bulk_modulus_GPa": 103}, "ground_state": {"method": "r²SCAN", "program": "dft", "energy_above_hull_meV_per_atom": 57, "magnetic_order": "ferrimagnetic"}, "notes_on_the_results": {"notes": ["With 2% less and more volume (steps of 0.02 in ln V), and the shape and atoms relaxed, in the same magnetic order, the pressure changes by +2.16 and −1.95 GPa, which is a bulk modulus of 103 GPa. Each 1% of volume changes a by 0.43%, b by 0.23% and c by 0.34%.", "The integral of the spin density's size, which is 0.63 μB per atom, changes by −3.15% when squeezed and by +3.29% when stretched, so d ln m/d ln V is 1.61. The net moment changes by −0.009 and +0.004 μB per formula unit."]}, "run_times": {"this_property": ["r²SCAN relaxation in a fixed cell, 8 runs (14 atoms, 7×7×7 k-mesh, spin-polarised): from 17 s (3 steps) to 31 s (4 steps) on 16 vCPUs (AMD EPYC), summing to 3.3 min."]}}